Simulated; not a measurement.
{"formula": "Mg4PtAg3", "space_group": "P4/mmm", "property": "Bader charges", "method": {"name": "r²SCAN, with Bader's analysis of the density", "program": "our DFT code", "known_error": "In our tests on over 100 crystals, our DFT code's and VASP's mean charges of an element differed by 0.01 e in the median, and by about 0.3 e at most, in perchlorates, where our DFT code's match a calculation with all the electrons."}, "notes": ["Sites are numbered by element in the order of the structure's list, and are given only where an element's atoms differ by 0.05 e or more.", "A Bader charge is not an oxidation state: in a salt it's usually smaller, and in an alloy it also counts how the atoms share the space.", "Our own script averages the atoms' charges, and gives any maximum of the density on a bond between two like atoms of a non-metal or metalloid to those atoms.", "Electrons between the atoms, as in an electride, count as an atom's unless the density has a maximum there.", "The values leave out spin–orbit coupling."], "structure": {"cell": {"a": 4.594, "c": 6.562}, "sites": [["Mg", "4i", 0, 0.5, 0.2394], ["Pt", "1a", 0, 0, 0], ["Ag", "1b", 0, 0, 0.5], ["Ag", "1c", 0.5, 0.5, 0], ["Ag", "1d", 0.5, 0.5, 0.5]], "relaxed_in": "r²SCAN", "starting_structure": "a calculated one from the Alexandria database"}, "values": {"mean_charges_e": {"Mg": 1.58, "Pt": -2.4, "Ag": -1.31}, "charges_of_unlike_sites_e": {"Ag1": -1.22, "Ag2": -1.21, "Ag3": -1.5}, "mean_basin_volumes_Å3": {"Mg": 5.9, "Pt": 32.9, "Ag": 27.3}}, "ground_state": {"method": "r²SCAN", "program": "our DFT code", "energy_above_hull_meV_per_atom": 5, "magnetic_order": "none"}, "run_times": {"this_property": ["Our DFT code, r²SCAN single point with Bader charges (8 atoms, 640 k-points): 17 s on 4 vCPUs (AMD EPYC)."]}}